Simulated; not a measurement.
{"formula": "Ba3Au3As2", "space_group": "Cmcm", "property": "orbital make-up of the electronic states", "method": {"name": "r²SCAN+rVV10, with Löwdin's projections of the states", "program": "our DFT code", "known_error": "In our tests on 61 crystals, our DFT code and VASP agreed within 0.05 eV on a centre and 1 point on a share nine times in ten, but another choice of orbitals often changes a share by 10 to 60% of itself, and typically moves a centre by 0.1 eV, or by 0.3 for an early metal's d and 0.7 for a metal's p."}, "notes": ["Our DFT code projects the states on free atoms' orbitals, made orthogonal by Löwdin's method, and our own script averages over energy, so counts and shares are approximate.", "A shell's centre is the mean energy of the middle 80% of its filled states, over all its element's atoms, and its marks are the means around their 10% and 90% points. Its count includes its share of the bonds, so a formally empty shell has one too.", "Energies are from the Fermi level, and states are counted down to −12 eV, or −17 for Ba 5p, As 4s and As 4p. A shell may have gaps between its marks, so its centre is a mean and needn't be a level. Weight in a distant band can pull a mark far out, and the centre too.", "Densities of states are of both spins, and are converged to about 5%, except beside narrow peaks and in dips. Those at the Fermi level are averaged over about 0.1 eV, so beside a steep edge they take in its tail.", "The rest of the states lies in shells that aren't named, such as most elements' outer s, or in no orbital, as between the atoms. Most metals' empty p shells aren't projected on, so their neighbours' counts and shares take in part of that weight.", "The empty d shell of Ba is projected on for the shares, and not for the counts.", "The d shell of Ba is wide enough to take in part of the neighbours' states, so its weight at the Fermi level can be too high.", "These states are calculated without spin–orbit coupling, which would split Au 5d and Ba 5p."], "values": {"filled_shells": {"Ba 5p": {"electrons_per_atom": 6.0, "centre_eV": -13.72, "lower_mark_eV": -14.0, "upper_mark_eV": -13.2}, "Au 5d": {"electrons_per_atom": 9.8, "centre_eV": -4.4, "lower_mark_eV": -5.4, "upper_mark_eV": -3.4}, "As 4s": {"electrons_per_atom": 1.8, "centre_eV": -10.52, "lower_mark_eV": -11.8, "upper_mark_eV": -6.1}, "As 4p": {"electrons_per_atom": 4.5, "centre_eV": -2.33, "lower_mark_eV": -5.4, "upper_mark_eV": -0.7}}, "states_at_the_fermi_level_per_eV_per_atom": 0.26, "mean_states_per_eV_per_atom_in_ranges_from_the_fermi_level": {"−1.5 to 0 eV": 0.53, "−0.3 to 0 eV": 0.22, "0 to 0.3 eV": 0.32, "0 to 1.5 eV": 0.43}, "shares_at_the_fermi_level_percent": {"Ba 5d": 40, "As 4p": 29, "Au 5d": 6, "As 4s": 1, "the rest": 24}, "states_at_the_fermi_level_per_eV_per_atom_of_its_element": {"Ba 5d": 0.27, "Au 5d": 0.044, "As 4s": 0.013, "As 4p": 0.3}}, "structure": {"cell": {"a": 4.503, "b": 12.066, "c": 17.311}, "sites": [["Ba", "4c", 0, 0.1026, 0.25], ["Ba", "8f", 0, 0.3673, 0.0891], ["Au", "4c", 0, 0.8259, 0.25], ["Au", "8f", 0, 0.0823, 0.0573], ["As", "8f", 0, 0.3475, 0.6085]], "relaxed_in": "r²SCAN+rVV10", "starting_structure": "a calculated one from the Alexandria database"}, "ground_state": {"method": "r²SCAN+rVV10", "program": "our DFT code", "energy_above_hull_meV_per_atom": 86, "magnetic_order": "none"}, "notes_on_the_results": {"notes": ["Within 1.5 eV of the Fermi level the density of states, per eV and atom and averaged over about 0.1 eV, is highest (1.07) at −1.30 eV. It stays above half of that from −1.93 to −0.93 eV, which reaches beyond those 1.5 eV. Within 1.5 eV of the Fermi level it is lowest (0.17) at +0.70 eV."]}, "run_times": {"this_property": ["Our DFT code, r²SCAN+rVV10 single point with density of states, 2 runs (16 atoms, 243 k-points, 1,024-point k-mesh for the density of states): 67 s to 2.2 min each on 16 vCPUs.", "Of these, the runs added for the analysis of the shells (methods run: r²SCAN+rVV10) used 18 vCPU-minutes.", "Of these, the runs added for the analysis of the Fermi level (methods run: r²SCAN+rVV10) used 35 vCPU-minutes.", "A calculation may also rest on runs that weren't added for it."]}}